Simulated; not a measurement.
{"material": "amorphous SiO₂/largely crystalline HfO₂ with an oxide layer of 75% Mo and 25% Ge", "family": "dipole layers between amorphous silica and largely crystalline hafnia", "design": {"dopant": "Ge", "codopant": "Mo", "share": 75}, "added_cations_1e14_per_cm2": {"Ge": 1.81, "Mo": 5.44}, "method": "Learned potentials made this structure. NEP89 quenched the two films, and PET-MAD relaxed them, and then, with every mass set to 25 u, melted the middle of the stack at 5000 K, held it at 3200 K for 4.5 ps, cooled it to 1400 K in 9 ps and then to 100 K, and relaxed it. r²SCAN at 500 eV (PAW, Γ point, dipole correction) then relaxed it for up to 12 steps, towards 0.12 eV/Å. Atoms tagged 0 stayed where the potentials put them, and those tagged 2 moved as one body. The undoped stacks' and crystalline oxides' values were calculated beforehand in the DFT code, with the same PAW files. A threshold shift is the vacuum step of a blank, which is the same stack with a layer of HfO₂, less this stack's.", "check_against_measurements": "This method missed its check: for six elements, differences between mean shifts were 0.32 V off, where 0.25 was allowed and predicting no change gives 0.44. That supports a large change's direction, and not its size. The other quantities are unchecked. No measured shift was compared for Ge. No measured shift was compared for Mo.", "limits": "There is no silicon channel, gate metal or fixed charge, and the layer was put at the interface by hand. The potentials have no explicit long-range electrostatics. PET-MAD's energies favour large dipoles more than r²SCAN's do, so it probably exaggerates differences between layers. The slab's free faces can set its gap. The melt's height is fixed by an assumed volume for each oxide, which the added thickness mostly repeats.", "note": "This is one small glass. Its step scatters from glass to glass by 0.6 to 1.2 V, depending on the layer, so only the mean of many is a prediction. A state's shares are as the DFT code divides it among the atoms, and another division would give other shares.", "zero_of_the_shifts": "The blank only adds HfO₂ to HfO₂, which should shift nothing, yet its vacuum step lies 0.26 ± 0.05 V from that of the stack with no layer, for an unknown cause. So the zero of these shifts is unsure by about that much, and those from the blank were mostly more negative than the measured ones. This layer's mean shift is negative from the blank and positive from the stack with no layer, so the calculation doesn't show which way it moves a threshold.", "threshold_shift_of_all_cells_V": {"mean": -0.179, "standard_error": 0.084, "cells": 123, "mean_from_the_stack_with_no_layer": 0.086}, "r2SCAN": {"vacuum_step_hafnia_less_silica_eV": -1.92, "slab_gap_eV": 1.761, "highest_filled_state_shares": {"O": 0.96, "Si": 0.04, "Hf": 0.0, "Mo": 0.0, "Ge": 0.0}, "lowest_empty_state_shares": {"O": 0.38, "Si": 0.0, "Hf": 0.04, "Mo": 0.58, "Ge": 0.0}, "threshold_shift_V": 0.098, "largest_force_left_eV_per_angstrom": 0.102, "dopants": {"Ge": {"effective_coordination_number": 4.48, "oxygen_bond_angstrom": 1.787, "share_of_its_oxygens_on_Si": 0.0, "share_of_its_oxygens_on_Hf": 0.44}, "Mo": {"effective_coordination_number": 4.28, "oxygen_bond_angstrom": 1.802, "share_of_its_oxygens_on_Si": 0.15, "share_of_its_oxygens_on_Hf": 0.48}}, "Si_O_Si_bridges": 46, "oxygens_on_one_Si": 5, "O_O_bonds": 0}, "structure_from_the_learned_potentials": {"cell_angstrom": [10.5, 10.5, 30.0], "elements": "O O Si O O O O O O Si Si Si Si O O Si O Si O O O Si Si O O Si O O Si O O O O Si O Si Si O O Si O O O O O O O O Si O O O Si O O O O Si Si Si Si O Si Si O O O O O Si O O Hf O O Hf O Hf Hf O O O Hf Hf O O Hf O Hf O Hf O O O Hf O Hf O O O O O Hf O O O O O O O O O O O O O O O O Hf O O Hf Hf O O O Hf O O Hf Hf O O O Hf O O Hf Hf O Hf Hf Hf O O Mo Mo O O O O Mo O O O O O O O Mo Mo Mo O O Ge O O O O O Ge O O", "tags": "110010010100100011101110111010101001111001101001011001010110000100111010212121212121211122222212111112212222111211112111111211222211222212212122111111111111111111111111111111", "positions_angstrom": [[7.218, 3.167, 16.323], [4.43, 8.319, 9.696], [0.344, 5.976, 5.984], [9.718, 9.804, 5.173], [4.351, 2.101, 9.947], [4.152, 6.838, 7.671], [7.251, 0.693, 5.057], [9.49, 4.802, 10.678], [0.529, 8.757, 7.292], [6.75, 10.197, 11.183], [0.458, 9.596, 8.664], [3.5, 6.407, 6.244], [5.57, 5.303, 11.432], [6.832, 5.11, 6.534], [0.654, 3.058, 7.716], [5.507, 4.121, 6.403], [6.831, 10.288, 9.556], [9.445, 8.884, 10.995], [7.901, 5.772, 8.857], [6.113, 8.684, 7.677], [1.848, 2.5, 9.893], [5.312, 3.372, 9.51], [8.398, 5.956, 10.388], [4.323, 5.068, 5.787], [0.39, 9.112, 11.751], [1.884, 9.303, 11.102], [4.695, 3.511, 15.234], [5.189, 3.599, 7.911], [0.574, 2.103, 9.001], [5.562, 2.706, 5.531], [7.07, 5.89, 11.268], [8.28, 10.356, 7.26], [0.301, 3.365, 12.384], [6.818, 10.139, 7.944], [4.544, 0.043, 5.141], [3.014, 1.784, 10.725], [6.133, 2.644, 15.268], [5.669, 9.108, 11.75], [9.593, 9.462, 9.492], [5.759, 1.071, 5.694], [3.595, 9.379, 7.291], [4.745, 6.615, 11.915], [6.681, 3.078, 10.31], [9.48, 6.137, 6.914], [2.969, 2.425, 12.278], [8.721, 3.647, 7.264], [3.735, 7.748, 5.282], [1.66, 8.957, 9.535], [0.486, 8.895, 5.657], [9.843, 2.277, 10.053], [9.141, 7.322, 10.781], [1.92, 6.02, 6.462], [4.563, 8.34, 8.095], [8.32, 2.906, 12.188], [1.916, 9.595, 5.213], [4.772, 4.798, 10.109], [0.292, 7.362, 5.088], [4.492, 8.094, 11.302], [6.688, 2.678, 12.123], [8.717, 0.44, 5.789], [3.476, 9.358, 5.663], [0.119, 4.393, 5.506], [10.071, 3.192, 6.5], [9.526, 3.318, 11.262], [9.642, 1.796, 5.787], [0.574, 0.648, 8.288], [2.986, 8.411, 11.85], [2.573, 0.278, 11.032], [5.688, 4.028, 12.434], [8.234, 5.179, 7.401], [8.225, 9.673, 11.704], [5.866, 0.78, 7.29], [6.592, 5.944, 23.416], [10.087, 5.659, 21.286], [4.843, 7.058, 23.125], [4.679, 4.43, 20.855], [6.59, 4.571, 24.888], [10.365, 6.818, 19.504], [1.344, 3.281, 24.516], [0.434, 6.753, 17.38], [3.094, 4.572, 24.887], [6.47, 0.517, 21.155], [8.343, 8.531, 24.512], [9.74, 1.403, 19.699], [1.345, 9.786, 22.93], [9.198, 6.235, 13.604], [8.371, 4.402, 20.748], [10.287, 8.292, 20.984], [3.091, 5.944, 23.414], [3.092, 9.821, 24.888], [10.093, 0.698, 23.412], [10.092, 4.574, 24.889], [3.093, 2.131, 24.943], [6.593, 7.38, 24.941], [1.362, 9.636, 20.769], [1.344, 4.535, 22.932], [8.386, 9.129, 20.828], [10.167, 3.077, 20.84], [4.505, 0.058, 19.126], [6.641, 2.318, 13.835], [8.521, 10.344, 19.365], [8.341, 4.536, 22.933], [8.343, 3.28, 24.516], [2.925, 0.945, 17.178], [10.093, 2.132, 24.94], [3.092, 7.38, 24.939], [4.843, 1.809, 23.126], [10.093, 7.383, 24.94], [10.076, 0.296, 21.364], [7.967, 2.606, 19.444], [8.404, 7.389, 19.555], [8.341, 9.785, 22.928], [3.074, 0.516, 21.232], [5.039, 2.685, 19.39], [1.538, 5.598, 19.366], [9.656, 1.989, 17.73], [8.342, 7.06, 23.125], [3.072, 5.522, 21.427], [6.798, 5.79, 21.258], [1.531, 5.018, 17.377], [2.976, 8.481, 20.693], [6.355, 8.367, 20.522], [3.19, 1.572, 19.353], [6.592, 0.695, 23.416], [0.093, 3.874, 16.538], [3.685, 5.061, 17.535], [10.092, 9.824, 24.882], [1.344, 8.531, 24.512], [4.842, 9.782, 22.931], [1.344, 1.812, 23.125], [1.371, 4.317, 20.9], [8.704, 3.847, 17.436], [4.844, 4.533, 22.93], [6.593, 2.13, 24.942], [6.593, 9.822, 24.887], [4.843, 8.528, 24.515], [5.134, 9.137, 16.3], [8.342, 1.811, 23.125], [3.092, 0.695, 23.416], [0.972, 1.928, 16.91], [1.342, 7.06, 23.124], [4.635, 9.516, 20.776], [10.092, 5.946, 23.416], [4.844, 3.28, 24.514], [2.442, 8.68, 16.433], [2.34, 5.232, 15.431], [8.798, 6.935, 15.074], [6.503, 6.705, 19.345], [6.29, 7.5, 17.757], [1.653, 2.464, 15.024], [8.642, 5.669, 16.27], [0.822, 8.702, 18.778], [4.148, 0.106, 16.063], [5.516, 1.276, 16.012], [0.735, 0.76, 13.15], [5.929, 5.637, 16.106], [6.534, 3.335, 21.351], [3.465, 0.123, 14.533], [1.957, 3.09, 18.207], [7.168, 5.087, 18.867], [1.432, 2.264, 13.271], [4.123, 5.153, 15.828], [0.821, 8.683, 16.925], [7.169, 7.809, 14.962], [1.212, 0.788, 19.341], [5.741, 7.451, 15.966], [4.188, 6.971, 15.201], [10.082, 8.172, 15.481], [0.403, 10.392, 16.632], [4.843, 6.106, 19.633], [3.002, 3.142, 20.712], [6.451, 2.005, 20.206], [6.315, 1.095, 11.805], [9.534, 4.902, 18.97]]}, "structure_after_r2SCAN": {"cell_angstrom": [10.5, 10.5, 30.0], "elements": "O O Si O O O O O O Si Si Si Si O O Si O Si O O O Si Si O O Si O O Si O O O O Si O Si Si O O Si O O O O O O O O Si O O O Si O O O O Si Si Si Si O Si Si O O O O O Si O O Hf O O Hf O Hf Hf O O O Hf Hf O O Hf O Hf O Hf O O O Hf O Hf O O O O O Hf O O O O O O O O O O O O O O O O Hf O O Hf Hf O O O Hf O O Hf Hf O O O Hf O O Hf Hf O Hf Hf Hf O O Mo Mo O O O O Mo O O O O O O O Mo Mo Mo O O Ge O O O O O Ge O O", "tags": "110010010100100011101110111010101001111001101001011001010110000100111010212121212121211122222212111112212222111211112111111211222211222212212122111111111111111111111111111111", "positions_angstrom": [[7.361, 4.013, 16.069], [4.417, 8.337, 9.694], [0.344, 5.976, 5.984], [9.718, 9.804, 5.173], [4.343, 2.119, 9.94], [4.152, 6.838, 7.671], [7.251, 0.693, 5.057], [9.466, 4.802, 10.738], [0.529, 8.757, 7.292], [6.734, 10.244, 11.192], [0.458, 9.596, 8.664], [3.5, 6.407, 6.244], [5.572, 5.372, 11.401], [6.832, 5.11, 6.534], [0.654, 3.058, 7.716], [5.507, 4.121, 6.403], [6.808, 10.33, 9.562], [9.436, 8.904, 10.991], [7.919, 5.754, 8.864], [6.113, 8.684, 7.677], [1.823, 2.523, 9.884], [5.315, 3.384, 9.51], [8.412, 5.978, 10.388], [4.323, 5.068, 5.787], [0.36, 9.214, 11.77], [1.86, 9.377, 11.132], [4.883, 4.379, 15.079], [5.189, 3.599, 7.911], [0.56, 2.101, 8.992], [5.562, 2.706, 5.531], [7.067, 5.977, 11.248], [8.28, 10.356, 7.26], [0.311, 3.236, 12.31], [6.818, 10.139, 7.944], [4.544, 0.043, 5.141], [2.999, 1.851, 10.732], [6.184, 3.327, 15.216], [5.63, 9.174, 11.748], [9.59, 9.476, 9.489], [5.759, 1.071, 5.694], [3.595, 9.379, 7.291], [4.729, 6.665, 11.904], [6.676, 3.083, 10.325], [9.48, 6.137, 6.914], [3.01, 2.583, 12.235], [8.721, 3.647, 7.264], [3.735, 7.748, 5.282], [1.662, 9.012, 9.567], [0.486, 8.895, 5.657], [9.801, 2.277, 10.015], [9.193, 7.334, 10.737], [1.92, 6.02, 6.462], [4.563, 8.34, 8.095], [8.313, 2.908, 12.219], [1.916, 9.595, 5.213], [4.792, 4.829, 10.087], [0.292, 7.362, 5.088], [4.466, 8.148, 11.3], [6.673, 2.733, 12.153], [8.717, 0.44, 5.789], [3.476, 9.358, 5.663], [0.119, 4.393, 5.506], [10.071, 3.192, 6.5], [9.501, 3.288, 11.249], [9.642, 1.796, 5.787], [0.574, 0.648, 8.288], [2.967, 8.472, 11.858], [2.533, 0.361, 11.104], [5.705, 4.103, 12.394], [8.234, 5.179, 7.401], [8.199, 9.674, 11.695], [5.866, 0.78, 7.29], [6.469, 6.859, 23.393], [9.98, 6.565, 21.234], [4.72, 7.972, 23.102], [4.507, 5.335, 20.827], [6.468, 5.486, 24.865], [10.279, 7.709, 19.428], [1.221, 4.195, 24.493], [0.519, 7.648, 17.324], [2.971, 5.486, 24.864], [6.306, 1.474, 21.147], [8.22, 9.445, 24.489], [9.607, 2.297, 19.659], [1.222, 10.7, 22.906], [9.079, 7.261, 13.493], [8.252, 5.318, 20.692], [10.217, 9.174, 20.949], [2.969, 6.859, 23.391], [2.969, 10.736, 24.865], [9.97, 1.612, 23.389], [9.97, 5.488, 24.866], [2.97, 3.045, 24.92], [6.47, 8.295, 24.918], [1.256, 10.54, 20.741], [1.221, 5.45, 22.909], [8.323, 10.016, 20.807], [10.029, 3.985, 20.792], [4.389, 0.937, 19.069], [6.558, 2.514, 13.923], [8.406, 11.226, 19.338], [8.218, 5.45, 22.91], [8.22, 4.195, 24.493], [2.818, 1.854, 17.212], [9.97, 3.047, 24.917], [2.969, 8.295, 24.916], [4.72, 2.724, 23.103], [9.97, 8.298, 24.917], [9.94, 1.189, 21.335], [7.844, 3.489, 19.442], [8.324, 8.301, 19.524], [8.218, 10.7, 22.905], [2.979, 1.426, 21.209], [4.905, 3.597, 19.382], [1.428, 6.439, 19.326], [9.602, 2.953, 17.713], [8.219, 7.974, 23.102], [2.93, 6.424, 21.406], [6.753, 6.762, 21.259], [1.627, 5.901, 17.327], [2.873, 9.401, 20.678], [6.271, 9.302, 20.562], [3.081, 2.475, 19.334], [6.469, 1.609, 23.393], [0.145, 4.802, 16.492], [3.789, 5.769, 17.561], [9.969, 10.738, 24.859], [1.221, 9.445, 24.489], [4.719, 10.697, 22.908], [1.221, 2.727, 23.102], [1.229, 5.209, 20.887], [8.731, 4.794, 17.281], [4.721, 5.448, 22.907], [6.471, 3.045, 24.919], [6.47, 10.736, 24.864], [4.72, 9.443, 24.492], [5.167, 10.082, 16.235], [8.22, 2.726, 23.102], [2.969, 1.609, 23.393], [0.913, 2.818, 16.886], [1.219, 7.975, 23.101], [4.534, 10.426, 20.751], [9.969, 6.86, 23.393], [4.721, 4.194, 24.491], [2.506, 9.723, 16.507], [2.498, 6.061, 15.436], [8.82, 7.924, 15.007], [6.397, 7.611, 19.414], [6.156, 8.416, 17.819], [1.536, 3.124, 14.956], [8.724, 6.618, 16.17], [0.738, 9.606, 18.752], [4.14, 1.032, 16.2], [5.461, 2.257, 16.306], [1.002, 0.827, 13.487], [6.021, 6.535, 16.117], [6.401, 4.3, 21.316], [3.545, 1.197, 14.633], [1.922, 3.978, 18.173], [7.014, 5.994, 18.898], [1.538, 2.398, 13.327], [4.274, 5.936, 15.862], [0.85, 9.602, 16.903], [7.201, 8.79, 15.082], [1.095, 1.697, 19.336], [5.744, 8.368, 16.038], [4.209, 7.826, 15.329], [10.192, 9.068, 15.404], [0.32, 11.278, 16.654], [4.715, 7.071, 19.703], [2.864, 4.043, 20.7], [6.325, 2.947, 20.195], [6.339, 1.13, 11.89], [9.384, 5.825, 18.895]]}, "run_times": ["melt and quench of 2 cells with the learned potential PET-MAD, 64 runs (174 atoms): 3,781 to 7,024 s each on 4 vCPUs (AMD EPYC, Intel Xeon).", "r²SCAN relaxation, 128 runs (174 atoms): 132 to 1,080 s each on 16 vCPUs (AMD EPYC, Intel Xeon).", "HSE06 single point, 3 runs (174 atoms): 662 to 1,084 s each on 16 vCPUs (AMD EPYC, Intel Xeon)."]}